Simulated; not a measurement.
{"series": "on several surfaces: MoCl₅ binds at X–H and loses Cl as HCl", "what_changes": "the surface", "about": "These values are gathered from the members' own records, and the series may have further members that aren't given here. A pair of members is compared in the methods that have both. The methods disagree on it if two put it in opposite orders, each by more than any stated margin, and it's otherwise too close to tell if one is within that margin. Signs are counted likewise. A percentage is null where the mean size is within the margin. Agreement between methods doesn't show that they're right.", "quantities": [{"quantity": "the barrier from the lowest earlier minimum on the surface to the saddle, in eV"}, {"quantity": "the largest rise on the whole way from the reactants to the products, any desorption included, in eV"}, {"quantity": "the saddle's energy from the gas, in eV"}, {"quantity": "the adsorption energy, in eV", "methods_and_checks": [{"for": ["Si(100)-(2×1), with one H on each dimer atom"], "about": "Plane-wave PAW DFT on slabs in the DFT code, with no zero-point terms. A learned potential proposed the structures, r²SCAN+rVV10 converged them, and any other method is a single point on those. This sort of step hasn't been checked against measurements. Where 17 of our saddles' energies from the gas were set against experiments, mostly for small molecules on silicon and metals, r²SCAN+rVV10 was off by 0.38 eV on average (70% of their mean size), and too low in 16. On the same structures the error was 0.30 eV (55%) in rev-vdW-DF2, 0.28 eV (51%) in RPBE. RPBE has no dispersion term, so can put a state that dispersion binds, as it does a large adsorbed molecule, far too high. The methods' agreement is therefore also counted without it. A value “on a cluster” is a hybrid's on the slab, corrected to the named method on a cluster that is cut from it, and so isn't independent of that hybrid's."}, {"for": ["hydroxylated monoclinic HfO₂(-111), with 2.3 terminal OH and 2.3 bridging OH per nm²", "hydroxylated α-Al₂O₃(0001), with 15.3 bridging OH per nm²"], "about": "Plane-wave PAW DFT on slabs in the DFT code, with no zero-point terms. A learned potential proposed the structures, r²SCAN+rVV10 converged them, and any other method is a single point on those. This sort of step missed our check against measurements. Against 4 measured apparent activation energies, of silanes with silica's OH and of water with Al–CH₃, with zero-point terms added, r²SCAN+rVV10 was off by 0.27 eV on average (31% of their mean size), and too low in 2. On the same structures the error was 0.26 eV (30%) in HSE06-D3(BJ), 0.28 eV (33%) in rev-vdW-DF2, 0.48 eV (56%) in RPBE. Of 5 differences over 0.3 eV between those cases, r²SCAN+rVV10 had the right sign in 3, and was off by 0.45 eV (55%) on average. One reference was measured in supercritical CO₂, and one is our slope through two measured rates. No barrier of a metal precursor, or on a nitride, was checked. As a rough test of energies, one molecule's ligand exchanges in r²SCAN+rVV10 released this share of a whole cycle's measured heat, which includes the film's condensation: 72% for Al₂O₃. RPBE has no dispersion term, so can put a state that dispersion binds, as it does a large adsorbed molecule, far too high. The methods' agreement is therefore also counted without it."}, {"for": ["α-cristobalite SiO₂(101) with 4.9 single silanols per nm²", "β-Si₃N₄(0001) with 6.0 NH₂ and 6.0 NH per nm²"], "about": "Plane-wave PAW DFT on slabs in the DFT code, with no zero-point terms. A learned potential proposed the structures, r²SCAN+rVV10 converged them, and any other method is a single point on those. This sort of step missed our check against measurements. Against 4 measured apparent activation energies, of silanes with silica's OH and of water with Al–CH₃, with zero-point terms added, r²SCAN+rVV10 was off by 0.27 eV on average (31% of their mean size), and too low in 2. On the same structures the error was 0.26 eV (30%) in HSE06-D3(BJ), 0.28 eV (33%) in rev-vdW-DF2, 0.48 eV (56%) in RPBE. Of 5 differences over 0.3 eV between those cases, r²SCAN+rVV10 had the right sign in 3, and was off by 0.45 eV (55%) on average. One reference was measured in supercritical CO₂, and one is our slope through two measured rates. No barrier of a metal precursor, or on a nitride, was checked. As a rough test of energies, one molecule's ligand exchanges in r²SCAN+rVV10 released this share of a whole cycle's measured heat, which includes the film's condensation: 72% for Al₂O₃. RPBE has no dispersion term, so can put a state that dispersion binds, as it does a large adsorbed molecule, far too high. The methods' agreement is therefore also counted without it. A value “on a cluster” is a hybrid's on the slab, corrected to the named method on a cluster that is cut from it, and so isn't independent of that hybrid's."}], "members": [{"member": "Si(100)-(2×1), with one H on each dimer atom", "r²SCAN+rVV10": -0.72, "CCSD(T) on a cluster": -0.89, "HSE06-D3(BJ)": -0.96, "rev-vdW-DF2": -0.71, "RPBE": 0.55, "ωB97M-V on a cluster": -0.86}, {"member": "hydroxylated monoclinic HfO₂(-111), with 2.3 terminal OH and 2.3 bridging OH per nm²", "note": "Its own record lists a doubt. In its adsorbed state a bond of the surface's own has already changed. A deeper minimum, in which a bond had already parted, isn't counted.", "r²SCAN+rVV10": -3.06, "HSE06-D3(BJ)": -3.28, "rev-vdW-DF2": -2.58, "RPBE": -0.89}, {"member": "hydroxylated α-Al₂O₃(0001), with 15.3 bridging OH per nm²", "note": "Its own record lists a doubt. In its adsorbed state a bond of the surface's own has already changed. Its barrier is out of a deeper well, in which a bond has already changed.", "r²SCAN+rVV10": -1.27, "HSE06-D3(BJ)": -1.51, "rev-vdW-DF2": -1.18, "RPBE": 0.06}, {"member": "α-cristobalite SiO₂(101) with 4.9 single silanols per nm²", "r²SCAN+rVV10": -0.96, "CCSD(T) on a cluster": -1.05, "HSE06-D3(BJ)": -1.01, "rev-vdW-DF2": -0.77, "RPBE": 0.38, "ωB97M-V on a cluster": -1.06}, {"member": "β-Si₃N₄(0001) with 6.0 NH₂ and 6.0 NH per nm²", "note": "Its own record lists a doubt.", "r²SCAN+rVV10": -1.5, "HSE06-D3(BJ)": -1.53, "rev-vdW-DF2": -1.31, "RPBE": -0.05, "ωB97M-V on a cluster": -1.45}], "agreement": {"margin": 0.03, "all methods but CCSD(T) on a cluster and RPBE and ωB97M-V on a cluster": {"on_each_member's_sign": {"agree": 5, "disagree": 0}, "on_each_pair's_order": {"agree": 9, "disagree": 0, "too_close_to_tell": 1}}, "all methods": {"on_each_member's_sign": {"agree": 2, "disagree": 3}, "on_each_pair's_order": {"agree": 9, "disagree": 0, "too_close_to_tell": 1}}, "HSE06-D3(BJ) against r²SCAN+rVV10": {"on_each_member's_sign": {"agree": 5, "disagree": 0}, "on_each_pair's_order": {"agree": 9, "disagree": 0, "too_close_to_tell": 1}, "mean_difference": -0.156, "mean_absolute_difference_as_percent_of_the_mean_size": 10.4, "mean_absolute_difference_in_changes_between_members_as_percent_of_their_mean_size": 11.7}, "rev-vdW-DF2 against r²SCAN+rVV10": {"on_each_member's_sign": {"agree": 5, "disagree": 0}, "on_each_pair's_order": {"agree": 10, "disagree": 0}, "mean_difference": 0.192, "mean_absolute_difference_as_percent_of_the_mean_size": 12.8, "mean_absolute_difference_in_changes_between_members_as_percent_of_their_mean_size": 19.9}, "RPBE against r²SCAN+rVV10": {"on_each_member's_sign": {"agree": 2, "disagree": 3}, "on_each_pair's_order": {"agree": 10, "disagree": 0}, "mean_difference": 1.51, "mean_absolute_difference_as_percent_of_the_mean_size": 100.7, "mean_absolute_difference_in_changes_between_members_as_percent_of_their_mean_size": 36.8}, "ωB97M-V on a cluster against r²SCAN+rVV10": {"on_each_member's_sign": {"agree": 3, "disagree": 0}, "on_each_pair's_order": {"agree": 3, "disagree": 0}, "mean_difference": -0.0633, "mean_absolute_difference_as_percent_of_the_mean_size": 9.1, "mean_absolute_difference_in_changes_between_members_as_percent_of_their_mean_size": 24.4}, "CCSD(T) on a cluster against r²SCAN+rVV10": {"on_each_member's_sign": {"agree": 2, "disagree": 0}, "on_each_pair's_order": {"agree": 1, "disagree": 0}, "mean_difference": -0.13, "mean_absolute_difference_as_percent_of_the_mean_size": 15.5, "mean_absolute_difference_in_changes_between_members_as_percent_of_their_mean_size": 33.3}}}, {"quantity": "the reaction energy, in eV", "methods_and_checks": [{"for": ["Si(100)-(2×1), with one H on each dimer atom"], "about": "Plane-wave PAW DFT on slabs in the DFT code, with no zero-point terms. A learned potential proposed the structures, r²SCAN+rVV10 converged them, and any other method is a single point on those. This sort of step hasn't been checked against measurements. Where 17 of our saddles' energies from the gas were set against experiments, mostly for small molecules on silicon and metals, r²SCAN+rVV10 was off by 0.38 eV on average (70% of their mean size), and too low in 16. On the same structures the error was 0.30 eV (55%) in rev-vdW-DF2, 0.28 eV (51%) in RPBE. RPBE has no dispersion term, so can put a state that dispersion binds, as it does a large adsorbed molecule, far too high. The methods' agreement is therefore also counted without it. A value “on a cluster” is a hybrid's on the slab, corrected to the named method on a cluster that is cut from it, and so isn't independent of that hybrid's."}, {"for": ["hydroxylated monoclinic HfO₂(-111), with 2.3 terminal OH and 2.3 bridging OH per nm²", "hydroxylated α-Al₂O₃(0001), with 15.3 bridging OH per nm²"], "about": "Plane-wave PAW DFT on slabs in the DFT code, with no zero-point terms. A learned potential proposed the structures, r²SCAN+rVV10 converged them, and any other method is a single point on those. This sort of step missed our check against measurements. Against 4 measured apparent activation energies, of silanes with silica's OH and of water with Al–CH₃, with zero-point terms added, r²SCAN+rVV10 was off by 0.27 eV on average (31% of their mean size), and too low in 2. On the same structures the error was 0.26 eV (30%) in HSE06-D3(BJ), 0.28 eV (33%) in rev-vdW-DF2, 0.48 eV (56%) in RPBE. Of 5 differences over 0.3 eV between those cases, r²SCAN+rVV10 had the right sign in 3, and was off by 0.45 eV (55%) on average. One reference was measured in supercritical CO₂, and one is our slope through two measured rates. No barrier of a metal precursor, or on a nitride, was checked. As a rough test of energies, one molecule's ligand exchanges in r²SCAN+rVV10 released this share of a whole cycle's measured heat, which includes the film's condensation: 72% for Al₂O₃. RPBE has no dispersion term, so can put a state that dispersion binds, as it does a large adsorbed molecule, far too high. The methods' agreement is therefore also counted without it."}, {"for": ["α-cristobalite SiO₂(101) with 4.9 single silanols per nm²", "β-Si₃N₄(0001) with 6.0 NH₂ and 6.0 NH per nm²"], "about": "Plane-wave PAW DFT on slabs in the DFT code, with no zero-point terms. A learned potential proposed the structures, r²SCAN+rVV10 converged them, and any other method is a single point on those. This sort of step missed our check against measurements. Against 4 measured apparent activation energies, of silanes with silica's OH and of water with Al–CH₃, with zero-point terms added, r²SCAN+rVV10 was off by 0.27 eV on average (31% of their mean size), and too low in 2. On the same structures the error was 0.26 eV (30%) in HSE06-D3(BJ), 0.28 eV (33%) in rev-vdW-DF2, 0.48 eV (56%) in RPBE. Of 5 differences over 0.3 eV between those cases, r²SCAN+rVV10 had the right sign in 3, and was off by 0.45 eV (55%) on average. One reference was measured in supercritical CO₂, and one is our slope through two measured rates. No barrier of a metal precursor, or on a nitride, was checked. As a rough test of energies, one molecule's ligand exchanges in r²SCAN+rVV10 released this share of a whole cycle's measured heat, which includes the film's condensation: 72% for Al₂O₃. RPBE has no dispersion term, so can put a state that dispersion binds, as it does a large adsorbed molecule, far too high. The methods' agreement is therefore also counted without it. A value “on a cluster” is a hybrid's on the slab, corrected to the named method on a cluster that is cut from it, and so isn't independent of that hybrid's."}], "members": [{"member": "Si(100)-(2×1), with one H on each dimer atom", "r²SCAN+rVV10": -0.27, "HSE06-D3(BJ)": -0.72, "rev-vdW-DF2": -0.27, "RPBE": 0.67, "ωB97M-V on a cluster": -0.72}, {"member": "hydroxylated monoclinic HfO₂(-111), with 2.3 terminal OH and 2.3 bridging OH per nm²", "note": "Its own record lists a doubt. A deeper minimum, in which a bond had already parted, isn't counted.", "r²SCAN+rVV10": -2.9, "HSE06-D3(BJ)": -3.16, "rev-vdW-DF2": -2.37, "RPBE": -0.94}, {"member": "hydroxylated α-Al₂O₃(0001), with 15.3 bridging OH per nm²", "note": "Its own record lists a doubt. Its barrier is out of a deeper well, in which a bond has already changed.", "r²SCAN+rVV10": -1.25, "HSE06-D3(BJ)": -1.66, "rev-vdW-DF2": -1.14, "RPBE": -0.39}, {"member": "α-cristobalite SiO₂(101) with 4.9 single silanols per nm²", "r²SCAN+rVV10": -0.53, "CCSD(T) on a cluster": -0.83, "HSE06-D3(BJ)": -0.75, "rev-vdW-DF2": -0.44, "RPBE": 0.04, "ωB97M-V on a cluster": -0.84}, {"member": "β-Si₃N₄(0001) with 6.0 NH₂ and 6.0 NH per nm²", "note": "Its own record lists a doubt.", "r²SCAN+rVV10": -1.8, "HSE06-D3(BJ)": -2.26, "rev-vdW-DF2": -1.6, "RPBE": -0.77, "ωB97M-V on a cluster": -2.34}], "agreement": {"margin": 0.03, "all methods but RPBE and ωB97M-V on a cluster and CCSD(T) on a cluster": {"on_each_member's_sign": {"agree": 5, "disagree": 0}, "on_each_pair's_order": {"agree": 9, "disagree": 0, "too_close_to_tell": 1}}, "all methods": {"on_each_member's_sign": {"agree": 3, "disagree": 2}, "on_each_pair's_order": {"agree": 9, "disagree": 0, "too_close_to_tell": 1}}, "HSE06-D3(BJ) against r²SCAN+rVV10": {"on_each_member's_sign": {"agree": 5, "disagree": 0}, "on_each_pair's_order": {"agree": 9, "disagree": 0, "too_close_to_tell": 1}, "mean_difference": -0.36, "mean_absolute_difference_as_percent_of_the_mean_size": 26.7, "mean_absolute_difference_in_changes_between_members_as_percent_of_their_mean_size": 10.3}, "rev-vdW-DF2 against r²SCAN+rVV10": {"on_each_member's_sign": {"agree": 5, "disagree": 0}, "on_each_pair's_order": {"agree": 10, "disagree": 0}, "mean_difference": 0.186, "mean_absolute_difference_as_percent_of_the_mean_size": 13.8, "mean_absolute_difference_in_changes_between_members_as_percent_of_their_mean_size": 17.9}, "RPBE against r²SCAN+rVV10": {"on_each_member's_sign": {"agree": 3, "disagree": 2}, "on_each_pair's_order": {"agree": 10, "disagree": 0}, "mean_difference": 1.07, "mean_absolute_difference_as_percent_of_the_mean_size": 79.4, "mean_absolute_difference_in_changes_between_members_as_percent_of_their_mean_size": 45.2}, "ωB97M-V on a cluster against r²SCAN+rVV10": {"on_each_member's_sign": {"agree": 3, "disagree": 0}, "on_each_pair's_order": {"agree": 3, "disagree": 0}, "mean_difference": -0.433, "mean_absolute_difference_as_percent_of_the_mean_size": 50.0, "mean_absolute_difference_in_changes_between_members_as_percent_of_their_mean_size": 15.0}}}]}